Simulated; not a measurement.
{"formula": "C8H11N9O5", "space_group": "P2_1/m", "property": "spin–orbit splittings at the band edges", "method": {"name": "r²SCAN with spin–orbit coupling", "program": "dft", "known_error": "In our tests on 11 semiconductors with no atom heavier than tellurium, r²SCAN's split-off energies were typically 5% under the measured ones (in Carrier and Wei, arXiv:cond-mat/0403409), while its gaps are usually too narrow, and its spin splittings have had only one test against measurement (Sakano et al., arXiv:1205.3005)."}, "notes": ["The bands, and so the gap, were made self-consistent with spin–orbit coupling, with no atom moved.", "The crystal has an inversion, which with time reversal keeps every level twofold, so no band's spins are split.", "Coordinates of k are in the reciprocal axes of the conventional cell.", "The remaining notes are on the crystal's structure and ground state.", "In a crystal of molecules, the gap in r²SCAN+rVV10 was typically 35 to 45% narrower than by G₀W₀ in our tests."], "values": {"r²SCAN_gap_without_the_coupling_eV": 2.2, "r²SCAN_gap_with_the_coupling_eV": 2.2, "valence_top_at": "zone-boundary point k = (0.5, 0, −0.5)", "conduction_bottom_at": "zone-boundary point k = (0, 0, 0.5)", "valence_spin_splitting_meV": 0, "valence_spin_splitting_coefficient_α_eV_Å": 0, "conduction_spin_splitting_meV": 0, "conduction_spin_splitting_coefficient_α_eV_Å": 0}, "structure": {"cell": {"a": 8.928, "b": 6.212, "c": 11.542, "beta": 94.45}, "sites": [["C", "2e", 0.0186, 0.25, 0.4208], ["C", "2e", 0.1236, 0.25, 0.21], ["C", "2e", 0.1765, 0.25, 0.095], ["C", "2e", 0.2175, 0.25, 0.3136], ["C", "2e", 0.797, 0.25, 0.4652], ["C", "2e", 0.9679, 0.25, 0.2128], ["C", "4f", 0.4427, 0.0527, 0.8186], ["H", "2e", -0.0118, 0.25, 0.801], ["H", "2e", 0.0065, 0.25, 0.6664], ["H", "2e", 0.2531, 0.25, 0.7977], ["H", "2e", 0.3384, 0.25, 0.3085], ["H", "2e", 0.337, 0.25, 0.9309], ["H", "4f", 0.3806, 0.5853, 0.8469], ["H", "4f", 0.4551, 0.0426, 0.7257], ["H", "4f", 0.4473, 0.5613, 0.1341], ["O", "2e", 0.0613, 0.25, 0.7431], ["O", "2e", 0.3113, 0.25, 0.0765], ["O", "2e", 0.5437, 0.25, 0.4863], ["O", "2e", 0.6987, 0.25, 0.6414], ["O", "2e", 0.8369, 0.25, 0.9317], ["N", "2e", 0.0713, 0.25, 0.0015], ["N", "2e", 0.168, 0.25, 0.4185], ["N", "2e", 0.3581, 0.25, 0.8431], ["N", "2e", 0.6694, 0.25, 0.5361], ["N", "2e", 0.7755, 0.25, 0.3508], ["N", "2e", 0.8665, 0.25, 0.1223], ["N", "2e", 0.9188, 0.25, 0.3223], ["N", "2e", 0.9271, 0.25, 0.0196], ["N", "2e", 0.938, 0.25, 0.5134]], "relaxed_in": "r²SCAN+rVV10", "starting_structure": "a measured one from the Crystallography Open Database"}, "ground_state": {"method": "r²SCAN+rVV10", "program": "dft", "energy_above_hull_meV_per_atom": 374, "magnetic_order": "none"}, "notes_on_the_results": {"notes": ["Without the coupling, neither edge is a threefold level that lies clear of the other bands, so no split-off energy is given.", "The remaining notes are on the crystal's structure and ground state.", "Its volume ends 9% smaller than in the measured structure from which it began. The calculation leaves out thermal and zero-point expansion."]}, "run_times": {"this_property": ["r²SCAN single point, 2 runs (66 atoms): 15 s (18 k-points) and 23 s (72 k-points) on 16 vCPUs (Intel Xeon).", "r²SCAN single point with band energies, 3 runs (66 atoms, 18 k-points): from 20 s (bands at 9 k-points) to 55 s (bands at 68 k-points) on 16 vCPUs (Intel Xeon), summing to 2.0 min.", "r²SCAN+SOC single point with band energies (66 atoms, 18 k-points, with a search for the band edges over many further k-points): 63 s on 16 vCPUs (Intel Xeon).", "Together these used 58 vCPU-minutes."]}}